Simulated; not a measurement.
{"formula": "Sr3P3N7", "space_group": "P2/c", "property": "spin–orbit splittings at the band edges", "method": {"name": "r²SCAN with spin–orbit coupling", "program": "dft", "known_error": "In our tests on 11 semiconductors with no atom heavier than tellurium, r²SCAN's split-off energies were typically 5% under the measured ones (in Carrier and Wei, arXiv:cond-mat/0403409), while its gaps are usually too narrow, and its spin splittings have had only one test against measurement (Sakano et al., arXiv:1205.3005)."}, "notes": ["The bands, and so the gap, were made self-consistent with spin–orbit coupling, with no atom moved.", "The crystal has an inversion, which with time reversal keeps every level twofold, so no band's spins are split.", "Coordinates of k are in the reciprocal axes of the conventional cell.", "The remaining notes are on the crystal's structure and ground state.", "The gap in r²SCAN is typically 20 to 30% too narrow, by our tests."], "values": {"r²SCAN_gap_without_the_coupling_eV": 3.73, "r²SCAN_gap_with_the_coupling_eV": 3.73, "valence_top_at": "near k = (0.08, 0.5, −0.46)", "conduction_bottom_at": "zone-boundary point k = (0.5, 0.5, 0)", "valence_spin_splitting_meV": 0, "valence_spin_splitting_coefficient_α_eV_Å": 0, "conduction_spin_splitting_meV": 0, "conduction_spin_splitting_coefficient_α_eV_Å": 0}, "structure": {"cell": {"a": 6.897, "b": 7.439, "c": 7.09, "beta": 104.86}, "sites": [["Sr", "2e", 0, 0.0387, 0.25], ["Sr", "4g", 0.2371, 0.3964, 0.9497], ["P", "2f", 0.5, 0.1313, 0.25], ["P", "4g", 0.3257, 0.2068, 0.5754], ["N", "2f", 0.5, 0.7004, 0.25], ["N", "4g", 0.1094, 0.283, 0.5694], ["N", "4g", 0.3267, 0.014, 0.0996], ["N", "4g", 0.3826, 0.2669, 0.3667]], "relaxed_in": "r²SCAN", "starting_structure": "a calculated one from the Open Quantum Materials Database"}, "ground_state": {"method": "r²SCAN", "program": "dft", "energy_above_hull_meV_per_atom": 0, "magnetic_order": "none"}, "notes_on_the_results": {"notes": ["Without the coupling, neither edge is a threefold level that lies clear of the other bands, so no split-off energy is given."]}, "run_times": {"this_property": ["r²SCAN+SOC single point with band energies (26 atoms, 30 k-points, with a search for the band edges over many further k-points): 28 s on 16 vCPUs (AMD EPYC)."]}}